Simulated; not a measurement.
{"formula": "RbCaNpCl6", "space_group": "P-31c", "property": "effective masses", "method": {"name": "r²SCAN+rVV10 without spin–orbit coupling or phonons, as the bare bands' conductivity masses, averaged over each edge's carriers at 300 K", "program": "The DFT code and BoltzTraP2 26.3.1"}, "notes": ["A carrier's mass is the harmonic mean over directions.", "The distance to the next band is the least at one k-point, among the states within 0.1 eV of the edge.", "The masses are averaged over magnetic domains.", "A density-of-states mass is that of one band with both spins which would hold as many carriers.", "The moments are held in their order, which a real crystal may have lost at 300 K. Another order, even of nearly the same energy, can halve or double a heavy mass.", "Values are capped at 50 mₑ. A heavier mass is only rough, and the interpolation's noise can make it far too light.", "In reality an actinide's 5f bands are much changed by spin–orbit coupling and by correlation, which are left out, so the figures for any edge that is made of them are only a rough guide.", "The remaining notes are on the crystal's structure and ground state.", "A partly filled 5f shell has several states in r²SCAN, and a calculation can end in one that is up to 0.1 eV per atom above the lowest, with another gap and another ranking of the magnetic orders.", "The ground state's moments on neptunium are the spins alone, without the orbital moments that spin–orbit coupling brings. The real moments on neptunium, and their order, may be quite different, or they may vanish.", "r²SCAN puts the filled 5f levels of neptunium too high and the empty ones too low, so the real gap may be much wider than r²SCAN's, as it was by 1.5 to 2 eV in our tests of three dioxides.", "With spin–orbit coupling a gap in r²SCAN+rVV10 is usually too narrow, so it needn't be nearer the real one than the gap without.", "r²SCAN+rVV10 can choose the wrong magnetic order, or give one to a crystal that really has none."], "caution": "Some of these results are doubtful; see the notes after them.", "structure": {"cell": {"a": 7.215, "c": 13.296}, "sites": [["Rb", "2b", 0, 0, 0], ["Ca", "2c", "1/3", "2/3", 0.25], ["Np", "2d", "2/3", "1/3", 0.25], ["Cl", "12i", -0.0022, 0.3744, 0.6347]], "relaxed_in": "r²SCAN+rVV10", "starting_structure": "a calculated one from the Alexandria database"}, "values": {"electron_mass_mₑ": "over 50", "electron_masses_by_direction_mₑ": {"in the ab plane": "over 50", "along c": "over 50"}, "electron_density_of_states_mass_mₑ": 17, "effective_density_of_conduction_states_at_300_K_per_cm3": 1.8e+21, "conduction_bottom_at": "L", "distance_to_the_next_conduction_band_of_its_spin_eV": 0.0, "distance_to_the_conduction_bottom_of_the_other_spin_eV": 0.77, "hole_mass_mₑ": "over 50", "hole_masses_by_direction_mₑ": {"in the ab plane": "over 50", "along c": "over 50"}, "hole_density_of_states_mass_mₑ": 15, "effective_density_of_valence_states_at_300_K_per_cm3": 1.5e+21, "valence_top_at": "Γ", "distance_to_the_next_valence_band_of_its_spin_eV": 0.0, "distance_to_the_valence_top_of_the_other_spin_eV": 2.99}, "ground_state": {"method": "r²SCAN+rVV10", "program": "dft", "energy_above_hull_meV_per_atom": 65, "magnetic_order": "ferromagnetic", "kind_of_order_is_decided_in_this_method": false}, "notes_on_the_results": {"notes": ["Electrons, whose edge lies at L: 110 mₑ in the ab plane and 530 along c, with a harmonic mean of 150. Their density-of-states mass, that of one band with both spins which would hold as many carriers as all their valleys do, is 17.1 mₑ. At the edge's own wavevector, the next band of its spin lies 0.01 eV higher. Among the states within 0.1 eV of the edge, that vertical distance falls to zero. The other spin's edge lies about 0.77 eV higher.", "Holes, whose edge lies at Γ: 210 mₑ in the ab plane and 980 along c, with a harmonic mean of 280. Their density-of-states mass, that of one band with both spins which would hold as many carriers as all their valleys do, is 15.0 mₑ. At the edge's own wavevector, the next band of its spin lies 0.02 eV lower. Among the states within 0.1 eV of the edge, that vertical distance falls to zero. The other spin's edge lies about 2.99 eV lower.", "The gap of these bands, 1.90 eV, is well under HSE06's, 3.82, so their edges may be other states than the real ones, or have other shapes.", "A check of the slopes at some points suggests that the interpolation makes the holes about 10% too heavy.", "The remaining notes are on the crystal's structure and ground state.", "The magnetic order is undecided, since the lowest states are too close to rank with confidence. The spins lie 7.2 Å or more apart and hardly couple, so they would be paramagnetic at all but the lowest temperatures.", "A distortion to a lower symmetry strains the crystal by up to 0.9% and shifts atoms by up to 0.04 Å, which is averaged out in the structure that is given."], "on_the_method": {"known_error": "We have no test on magnets or on bands as narrow as its electrons' and holes', whose masses depend strongly on the functional, and whose real carriers often hop as small polarons."}}, "run_times": {"this_property": ["r²SCAN+rVV10 single point with band energies, 5 runs (18 atoms, 60 k-points, spin-polarised): from 89 s (bands at 40 k-points) to 6.5 min (bands at 320 k-points) on 16 vCPUs, summing to 14 min.", "BoltzTraP2, band interpolation and Boltzmann transport (18 atoms, 14 bands, 34 irreducible k-points): 4 s on 4 vCPUs (AMD EPYC).", "Together these used 3.7 vCPU-hours."]}}